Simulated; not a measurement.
{"formula": "Fr2MoOF5", "space_group": "I4mm", "property": "relaxed structure and formation energy", "method": {"name": "r²SCAN+U (U = 2.7 eV on Mo)", "program": "dft", "known_error": "On oxides and halides with a U in our tests, it missed measured formation enthalpies by 0.03 eV per atom and volumes by 1% on average."}, "notes": ["A learned potential took the relaxation's first steps, and DFT finished it. No distortion of lower symmetry was looked for, except any that an order of spins or orbitals brings, so the crystal may be unstable against one.", "The values with spin–orbit coupling rest on a further run, with no atom moved and the spins started along c. All the others leave it out.", "The hull is built from a list of measured and predicted phases of these elements, in the same method. Most of those were relaxed by a learned potential and then loosely by DFT, which in a few left the potential's cell as it was.", "The energies of the metals with a U, and of O₂, F₂ and Cl₂, each have a shift that is fitted to measured formation enthalpies.", "In our tests on fluorides of Cr and Co, the method favoured the metal's higher valence by about 0.2 eV per metal atom, which bears on the energy above the hull.", "A label such as F1 counts that element's sites, in the structure's order.", "The formation energy is relative to bcc Fr (a calculated form, as the solid has never been made), Mo's fitted energy, O₂'s fitted energy and F₂'s fitted energy.", "Our list of phases has no other structure of this formula, so none was compared.", "Nearly all the compounds of Fr from which the hull is built are copies of like elements' compounds, so a missing competing phase is likelier than usual.", "Francium has no stable isotope, so this crystal is radioactive.", "The gap in r²SCAN+U may be too narrow, but a U on Mo or W can also open a gap in a crystal that is really a metal.", "r²SCAN+U can choose the wrong magnetic order, or give one to a crystal that really has none.", "A U can give moments to a compound with one d electron that really has none, as it does the metal SrVO₃, and VO₂, whose ions really pair."], "caution": "Some of these results are doubtful; see the notes after them.", "structure": {"cell": {"a": 6.626, "c": 9.248}, "sites": [["Fr", "4b", 0, 0.5, 0], ["Mo", "2a", 0, 0, 0.2385], ["O", "2a", 0, 0, 0.0542], ["F", "2a", 0, 0, 0.4561], ["F", "8c", 0.209, 0.209, 0.2607]], "relaxed_in": "r²SCAN+U (U = 2.7 eV on Mo)", "before_relaxation": {"source": "a guess, made by putting other elements into another crystal's structure, with its cell estimated from like compounds, by learned potentials and a fit to DFT's volumes", "space_group": "I4mm", "cell": {"a": 6.587, "c": 9.193}, "sites": [["Fr", "4b", 0, 0.5, 0], ["Mo", "2a", 0, 0, 0.2393], ["O", "2a", 0, 0, 0.0512], ["F", "2a", 0, 0, 0.4605], ["F", "8c", 0.2144, 0.2144, 0.2601]]}}, "values": {"formation_energy_eV_per_atom": -2.846, "energy_above_hull_meV_per_atom": 0, "band_gap_eV": 2.76, "gap_is_direct": true, "least_direct_gap_eV": 2.76, "density_g_per_cm3": 5.34, "volume_Å3_per_atom": 22.56, "magnetic_order": "ferromagnetic", "kind_of_order_is_decided_in_this_method": false, "net_moment_μB_per_formula_unit": 1.0, "formation_energy_with_spin_orbit_eV_per_atom": -2.844, "band_gap_with_spin_orbit_eV": 2.73, "dimensions_of_bonding": 3, "is_polar": true, "nearest_neighbours_Å": {"Mo–O": 1.7, "Mo–F": 1.97, "Fr–F": 3.25}, "neighbours": {"Fr": "10 F (4 at 3.25, 2 at 3.34 and 4 at 3.38 Å) and 2 O at 3.35 Å [distorted FrF₁₀O₂ cuboctahedron]", "Mo": "1 O at 1.70 Å and 5 F (4 at 1.97 and 1 at 2.01 Å) [MoOF₅ octahedron, uneven bonds, angles 84 to 96°]", "O": "1 Mo at 1.70 Å and 4 Fr at 3.35 Å", "F1": "1 Mo at 2.01 Å and 4 Fr at 3.34 Å", "F2": "1 Mo at 1.97 Å and 4 Fr (2 at 3.25 and 2 at 3.38 Å)"}, "shortest_distances_of_other_pairs_Å": {"Fr–Mo": 3.98}, "lowest_mixture_of_other_formulas": [{"formula": "Fr3MoF7", "space_group": "P4/mbm", "share_of_atoms": 0.611, "formation_energy_eV_per_atom": -2.938, "structure_is_by_analogy": true}, {"formula": "FrMoO2F3", "space_group": "Imma", "share_of_atoms": 0.389, "formation_energy_eV_per_atom": -2.583, "structure_is_by_analogy": true}], "energy_above_that_mixture_meV_per_atom": -46}, "notes_on_the_results": {"notes": ["The lowest orders that were compared lie within 1 meV per magnetic atom of each other, so in this method the crystal would order only below about 10 K, if at all, unless other pairs of spins couple more strongly.", "The relaxed crystal is itself among the listed phases, one built by analogy with a form of Cs₂MoOF₅.", "The magnetic order is undecided, since the lowest states are too close to rank with confidence.", "The gap depends on the order: in r²SCAN+U and on the same k-points, another state, with opposed spins and no net moment, has a gap that is 0.07 eV wider.", "Occupations of the d shells' natural orbitals, out of 1 for each spin, with U = 2.7 eV on Mo: Mo, majority 0.98, 0.39, 0.36 × 2, 0.29 and minority 0.36, 0.30 × 2, 0.29, 0.17.", "The electrons with a U may settle in several states, and this is the lowest that a search found in this cell.", "The band gap is direct, at the zone-boundary point k = (0.5, 0.5, 0). Both edges of the gap belong to the majority spin. The valence bands are as high at Γ, to within 0.01 eV. Here k is in the reciprocal axes of the conventional cell."]}, "run_times": {"relaxation_and_ground_state": ["The learned potential PET-MAD, first guess at the structure, which DFT may not use (9 atoms): 18 s on 4 vCPUs (AMD EPYC).", "r²SCAN+U single point, 11 runs: from 11 s (9 atoms, 3×3×3 k-mesh, spin-polarised, light settings) to 62 s (9 atoms, 192 k-points, spin-polarised) on 4 vCPUs (Intel Xeon), summing to 5.8 min.", "r²SCAN+U single point (18 atoms, 96 k-points, spin-polarised): 18 s on 16 vCPUs (AMD EPYC).", "r²SCAN+U search for the lowest filling of the orbitals, 2 runs (9 atoms, 16 k-points, spin-polarised, light settings): 10 to 16 s each on 4 vCPUs (Intel Xeon).", "r²SCAN+U relaxation (9 atoms, 75 k-points, spin-polarised, 9 steps): 2.3 min on 4 vCPUs (Intel Xeon).", "r²SCAN+U single point with band energies (9 atoms, 192 k-points, bands at 59 k-points, spin-polarised): 34 s on 16 vCPUs (Intel Xeon).", "r²SCAN+U single point with band energies, 3 runs (9 atoms, spin-polarised): from 24 s (3×3×3 k-mesh, bands at 9 k-points) to 79 s (192 k-points, bands at 29 k-points) on 4 vCPUs (Intel Xeon), summing to 2.9 min.", "r²SCAN+U+SOC single point with band energies (9 atoms, 3×3×3 k-mesh, bands at 9 k-points): 66 s on 4 vCPUs (Intel Xeon).", "Together these used 65 vCPU-minutes."]}}